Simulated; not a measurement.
{"formula": "Cs2Se4S", "space_group": "P-1", "property": "effective masses", "method": {"name": "r²SCAN+rVV10 without spin–orbit coupling or phonons, as the bare bands' conductivity masses, averaged over each edge's carriers at 300 K", "program": "The DFT code and BoltzTraP2 26.3.1"}, "notes": ["A carrier's mass is the harmonic mean over directions.", "The distance to the next band is the least at one k-point, among the states within 0.1 eV of the edge.", "Coordinates of k are in the reciprocal axes of the conventional cell."], "caution": "Some of these results are doubtful; see the notes after them.", "structure": {"cell": {"a": 7.133, "b": 7.914, "c": 9.403, "alpha": 108.14, "beta": 103.15, "gamma": 100.7}, "sites": [["Cs", "2i", 0.218, 0.1802, 0.3673], ["Cs", "2i", 0.2588, 0.5767, 0.8033], ["Se", "2i", 0.0783, 0.2372, 0.9513], ["Se", "2i", 0.2542, 0.5117, 0.167], ["Se", "2i", 0.2405, 0.7849, 0.5002], ["Se", "2i", 0.4089, 0.066, 0.7198], ["S", "2i", 0.2913, 0.0603, 0.9222]], "relaxed_in": "r²SCAN+rVV10", "starting_structure": "a calculated one from the Alexandria database"}, "values": {"electron_mass_mₑ": 0.59, "electron_masses_by_direction_mₑ": {"at 2° from [011]": 0.26, "at 10° from [110]": 1.1, "at 19° from [1−11]": 3.2}, "electron_density_of_states_mass_mₑ": 1.4, "effective_density_of_conduction_states_at_300_K_per_cm3": 4e+19, "conduction_bottom_at": "near k = (0.19, −0.17, 0.17)", "distance_to_the_next_conduction_band_eV": 0.56, "hole_mass_mₑ": 1.5, "hole_masses_by_direction_mₑ": {"at 17° from [011]": 0.61, "at 5° from a": 3.3, "at 9° from [01−1]": 10}, "hole_density_of_states_mass_mₑ": 3.5, "effective_density_of_valence_states_at_300_K_per_cm3": 1.7e+20, "valence_top_at": "near k = (0.12, 0.17, −0.31)", "distance_to_the_next_valence_band_eV": 0.16}, "ground_state": {"method": "r²SCAN+rVV10", "program": "dft", "energy_above_hull_meV_per_atom": 30, "magnetic_order": "none"}, "notes_on_the_results": {"notes": ["The gap of these bands, 0.87 eV, is well under HSE06's with spin–orbit coupling, 1.46, so a light band's mass is probably too light.", "The remaining notes are on the crystal's structure and ground state.", "The crystal's relaxation moved far from the starting structure.", "At its size, the gap in r²SCAN+rVV10 is typically 20 to 40% too narrow, by our tests, and can be under half the real one."], "on_the_method": {"known_error": "These bands' gap is far from HSE06's, which our tests don't cover, and a light band's mass can then be off by a factor of two or more."}}, "run_times": {"this_property": ["r²SCAN+rVV10 single point with band energies, 7 runs (14 atoms, 60 k-points): from 22 s (bands at 62 k-points) to 60 s (bands at 320 k-points) on 16 vCPUs (Intel Xeon), summing to 4.5 min.", "BoltzTraP2, band interpolation and Boltzmann transport (14 atoms, 5 bands, 648 irreducible k-points): 23 s on 4 vCPUs (AMD EPYC).", "Together these used 74 vCPU-minutes."]}}